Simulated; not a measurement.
{"formula": "RaMnSbF", "space_group": "P4/nmm", "property": "magnetic ordering temperature, exchange couplings and magnons", "method": {"name": "r²SCAN linear response, with a classical Monte Carlo", "program": "The DFT code and UppASD 6.0.2"}, "notes": ["These values belong to the calculated collinear order, which may well not be the real one, and another order would have others.", "The spins are turned slightly, with all the electrons free to relax, and the energy is mapped on E = −Σ J e·e over pairs of unit vectors, so a positive J favours parallel spins.", "The Curie–Weiss temperature is much rougher than an ordering temperature, and can have the wrong sign where couplings compete.", "A coupling's neighbours are the number of such pairs that an atom of its first site has, on average.", "With the same couplings, quantum spins S would have mean-field and Curie–Weiss temperatures (S + 1)/S times as large as these classical ones.", "The values leave out spin–orbit coupling.", "The remaining notes are on the crystal's structure and ground state.", "Nearly all the compounds of Ra from which the hull is built are copies of like elements' compounds, so a missing competing phase is likelier than usual.", "Without a U, the gap in r²SCAN+rVV10 of a compound with moments on an open d shell can be several times too narrow.", "With spin–orbit coupling a gap in r²SCAN+rVV10 is usually too narrow, so it needn't be nearer the real one than the gap without.", "r²SCAN+rVV10 can choose the wrong magnetic order, or give one to a crystal that really has none."], "caution": "Some of these results are doubtful; see the notes after them.", "values": {"neel_temperature_K": 187, "mean_field_temperature_K": 737, "curie_weiss_temperature_K": -1520, "model_keeps_the_order": true, "magnon_bandwidth_meV": 82, "fastest_magnon_speed_km_per_s": 24, "mean_spins_with_what_they_induce_μB": {"Mn": 4.68}, "chief_couplings": [{"pair": "Mn–Mn", "distance_Å": 3.21, "neighbours": 4, "spins": "opposed", "J_meV": -72.8}, {"pair": "Mn–Mn", "distance_Å": 4.54, "neighbours": 4, "spins": "parallel", "J_meV": -25.6}, {"pair": "Mn–Mn", "distance_Å": 6.42, "neighbours": 4, "spins": "parallel", "J_meV": 0.47}]}, "structure": {"origin_choice": 2, "cell": {"a": 4.537, "c": 9.963}, "sites": [["Ra", "2c", 0.25, 0.25, 0.3489], ["Mn", "2a", 0.75, 0.25, 0], ["Sb", "2c", 0.25, 0.25, 0.841], ["F", "2b", 0.75, 0.25, 0.5]], "relaxed_in": "r²SCAN+rVV10", "starting_structure": "a guess, made by putting other elements into another crystal's structure, with its cell estimated from like compounds, by learned potentials and a fit to DFT's volumes"}, "ground_state": {"method": "r²SCAN+rVV10", "program": "dft", "energy_above_hull_meV_per_atom": 0, "magnetic_order": "antiferromagnetic"}, "notes_on_the_results": {"notes": ["In this calculation it is an insulator.", "All of one atom's couplings add up to: Mn +190 meV. In such a sum each counts as positive where it favours this order. The model fades them out between 7 and 14 Å, and each sum is of the faded ones, though the chief couplings are given whole. In the model, parallel spins lie 292 meV per spin above this order, with the structure held.", "This order isn't quite stable in the model, but cooling it in UppASD finds nothing that is lower by a thousandth of its energy.", "In one direction its order has next to no stiffness, since its layers or chains are hardly coupled or since couplings cancel, and a lone layer or chain of such spins never quite orders. So the Monte Carlo's figure is only an estimate: the temperature at which the order spreads across the finite sample that was simulated, or across one of its layers. Whether and where the real crystal orders would depend on its anisotropy and on quantum fluctuations, which are left out. Couplings that oppose this order cancel 35% of those that favour it. The Monte Carlo's figure is sensitive to errors in that share.", "The magnons are from linear spin-wave theory without anisotropy. The long waves' speed in the slowest direction couldn't be settled.", "The response is on a k-mesh of 147 points, with a smearing of 0.05 eV.", "For Cr, Mn, Fe and Ni, r²SCAN's couplings are usually too strong (judging by Alaei et al., arXiv:2504.15764). Classical spins order too low, which partly hides that in the temperature."]}, "run_times": {"this_property": ["r²SCAN single point (8 atoms, 72 k-points, spin-polarised, light settings): 36 s on 4 vCPUs (Intel Xeon).", "r²SCAN single point with exchange couplings (8 atoms, 147 k-points, spin-polarised): 3.1 min on 16 vCPUs (Intel Xeon).", "UppASD, classical Heisenberg Monte Carlo temperature scan with the model's ground state and spin waves (2 spins and 118 couplings per cell, supercells of some thousands of spins): 2.5 min on 2 vCPUs (AMD EPYC).", "Together these used 58 vCPU-minutes."]}}